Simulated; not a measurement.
{"formula": "Rb2ZrTiS5", "space_group": "Cmc2_1", "property": "spin–orbit splittings at the band edges", "method": {"name": "r²SCAN with spin–orbit coupling", "program": "dft", "known_error": "In our tests on 11 semiconductors with no atom heavier than tellurium, r²SCAN's split-off energies were typically 5% under the measured ones (in Carrier and Wei, arXiv:cond-mat/0403409), while its gaps are usually too narrow, and its spin splittings have had only one test against measurement (Sakano et al., arXiv:1205.3005)."}, "notes": ["The bands, and so the gap, were made self-consistent with spin–orbit coupling, with no atom moved.", "Coordinates of k are in the reciprocal axes of the conventional cell.", "The remaining notes are on the crystal's structure and ground state.", "The gap in r²SCAN+rVV10 is typically 20 to 30% too narrow, by our tests."], "structure": {"cell": {"a": 3.887, "b": 18.43, "c": 13.874}, "sites": [["Rb", "4a", 0, 0.1229, 0], ["Rb", "4a", 0, 0.1361, 0.3603], ["Zr", "4a", 0, 0.2082, 0.6525], ["Ti", "4a", 0, 0.4373, 0.2504], ["S", "4a", 0, 0.0481, 0.6587], ["S", "4a", 0, 0.3038, 0.0375], ["S", "4a", 0, 0.3168, 0.2893], ["S", "4a", 0, 0.3325, 0.6787], ["S", "4a", 0, 0.4948, 0.3846]], "relaxed_in": "r²SCAN+rVV10", "starting_structure": "a calculated one from the Alexandria database"}, "values": {"r²SCAN_gap_without_the_coupling_eV": 1.89, "r²SCAN_gap_with_the_coupling_eV": 1.87, "valence_top_at": "near k = (0.15, 0.99, 0)", "conduction_bottom_at": "near k = (0.39, 0.39, 0)", "valence_spin_splitting_meV": 24, "conduction_spin_splitting_meV": 23}, "ground_state": {"method": "r²SCAN+rVV10", "program": "dft", "energy_above_hull_meV_per_atom": 54, "magnetic_order": "none"}, "notes_on_the_results": {"notes": ["Without the coupling, neither edge is a threefold level that lies clear of the other bands, so no split-off energy is given.", "Spins at the valence edge: the band's two branches lie 24 meV apart, with their spins along [0 1 0]. The edge is a valley away from the k-points at which time reversal makes them meet, so it has no linear coefficient.", "Spins at the conduction edge: the band's two branches lie 23 meV apart. The edge lies 0.184 Å⁻¹ from the zone-boundary point k = (0.5, 0.5, 0), where time reversal makes them meet, and 79 meV lower than the band there. That is more than the splitting, so the edge has been moved by something else, and no linear coefficient describes it. Close to that point the band's branches part by 2αk, with α of 0.15 eV Å roughly along [1 0 0] and next to nothing across it, which doesn't count as the edge's."]}, "run_times": {"this_property": ["r²SCAN single point, 2 runs (18 atoms): 21 s (20 k-points) and 49 s (80 k-points) on 4 vCPUs (Intel Xeon).", "r²SCAN single point with band energies, 2 runs (18 atoms, 20 k-points): 20 s (bands at 49 k-points) and 28 s (bands at 66 k-points) on 16 vCPUs (Intel Xeon).", "r²SCAN single point with band energies, 2 runs (18 atoms, 20 k-points, bands at 14 k-points): 28 to 43 s each on 4 vCPUs (Intel Xeon).", "r²SCAN+SOC single point with band energies (18 atoms, 20 k-points, with a search for the band edges over many further k-points): 2.9 min on 16 vCPUs (Intel Xeon).", "Together these used 69 vCPU-minutes."]}}